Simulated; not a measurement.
{"property": "core-level binding energies and their shifts (XPS)", "surface": "hydroxylated monoclinic HfO₂(-111), with 2.3 terminal OH and 2.3 bridging OH per nm²", "species": "SiF4 (silicon tetrafluoride), adsorbed whole. 2 of its F are each bonded to 1 Hf of the surface; its Si is bonded to 2 O of the surface. It accepts 1 hydrogen bond.", "structure_from": "r²SCAN+rVV10 in our DFT code relaxed it, after a search with a learned potential. It's the lowest structure found in which the adsorbate stays whole, and its reactions, which may lead lower, weren't searched for. In that functional it lies at -2.29 eV from the clean slab and the free adsorbate.", "series": ["Core levels after adsorption of the compounds SiX4 on hydroxylated monoclinic HfO₂(-111), with 2.3 terminal OH and 2.3 bridging OH per nm², changing the ligands", "Core levels after adsorption of the compounds MF4 on hydroxylated monoclinic HfO₂(-111), with 2.3 terminal OH and 2.3 bridging OH per nm², changing the central atom M", "Core levels after adsorption of SiF4 on hydroxylated crystalline oxides, changing the oxide", "Core levels after adsorption of SiF4 on hydroxylated HfO₂, changing its form and face", "Core levels after adsorption of SiF4 on the metals, nitrides and oxides that meet in selective deposition, changing the surface", "Core levels after adsorption of SiF4 on monoclinic HfO₂(-111), changing how the surface is ended"], "slab": "The slab was cut from the bulk crystal, with 3 trilayers, of which the lowest is held. Water was split on it, at places that were sought with the learned potential PET-MAD and ranked in r²SCAN+rVV10. Its back has the same ending, which is held too. Here its cell has 12 H, 78 O, 36 Hf, Si and 4 F in all, on 1.31 nm², which makes 0.76 of the added species per nm². A terminal OH can lean over to bridge two Hf at almost no change of energy, so an adsorbate can move it. On the like face of ZrO₂ every OH is bridging.", "definition": "A binding energy is the energy that takes one electron out of that atom's core shell, with the other electrons relaxed and the nuclei held, as in the main line of an X-ray photoelectron spectrum (XPS). It counts from the clean face's vacuum level, with the substrate's own lines held where they are on the clean face, as spectra are aligned in practice. A measured spectrum counts from the sample's Fermi level, and so lies several eV lower, so it's the distances between the lines here, the substrate's included, that compare with one. A shift is this line less the other, so that a positive one is a higher binding energy. Its initial-state part is the change in the depth of the shell's Kohn–Sham level without a hole, and its final-state part is the rest, which is negative where the hole is better screened. Satellites, multiplets and vibrations are left out.", "method": "Plane-wave PAW DFT in VASP 6.6.1, in r²SCAN, HSE06 and PBEsol, all on that one structure, with a cutoff of 450 eV, real-space projectors, Gaussian smearing of 0.05 eV, the Γ point, and the Coulomb kernel cut off across the vacuum. The PAW files are H, O, Hf_sv_GW, Si_GW and F. Each energy is the difference of two self-consistent total energies, with and without the hole (ΔSCF). The hole is spherical and has no spin, and the rest of the core is frozen. The runs have no spin. The electron leaves the slab. Our own classical correction turns the thin slab, with a hole in every cell, into a thick solid with one hole. It treats the hole as a charge in a layered dielectric (after Komsa and Pasquarello, Phys. Rev. Lett. 110, 095505, 2013), whose permittivity is the slab's own answer to a field in r²SCAN. With a hole the bands' fillings are held, with few or no empty bands, so VASP's warnings of too few bands and of their order are expected. The energy is minimised until a step gains under 3 meV, or for at most 16 steps (twice, if those still gain over 30), in PBEsol from the ground state's orbitals, and then in each other functional from the last one's. That aims at the state which grows out of the ground state, though where the hole pulls an empty level down, electrons can drift into it. Charges are Bader's, from critic2, and count the hole's own. They're only a rough guide to a shift, since a hole makes its atom's basin swell, and the border between two atoms of one element moves easily. So a species' gain of Bader electrons overstates what the hole draws from the slab, most of all where its atom is bonded to the surface. A bond here is a distance within about 0.4 Å of the sum of two covalent radii.", "scale": "The calculation gives only differences, so each functional is made to match one measured line of each element, which no shift depends on: Si 2p3/2 at 107.1 eV in SiH4 gas (our estimate from the 107.3 eV that Ozaki et al., 2016 give for Si 2p, which we take for the doublet's centre); F 1s at 694.31 eV in HF gas (as given by Beach, 1985); Hf 4f7/2 at 14.2 eV from the Fermi level in hafnium (as given by the X-Ray Data Booklet), with HSE06 made to match r²SCAN on HfCl4 gas instead; O 1s at 539.9 eV in H2O gas (as given by Ozaki et al., 2016). ", "known_errors": "Our lab check was on OH, water and small molecules on oxides, half of them on TiO₂. r²SCAN missed 14 measured shifts between two lines of one element in one sample by 0.30 eV on average, or 11% of their mean size (HSE06 by 0.31 eV and PBEsol by 0.29 eV), and by 1.1 at most, and had the right sign in 14 of the 14 of 0.2 eV or more. It missed 4 distances between lines of unlike elements by 0.34 eV on average, or 0.16% (HSE06 by 0.26 eV and PBEsol by 0.53 eV), and by 0.5 at most. That met our own marks. It had no case like this one, with such a species on this sort of substrate, so these values' errors may be larger. A transition metal's own line in a compound is less sure: r²SCAN missed 6 measured shifts of Ti, Cr, Fe and Co between gases by 0.45 eV on average, or 18% (HSE06 by 0.30 eV). The scale of Hf is set in a metallic crystal, and carries over to other materials less well. On such scales r²SCAN's binding energies of gases were off from measurements by -0.1 to +0.1 eV for Sn, -1.2 to -0.3 eV for Ti, -1.1 to -0.3 eV for Cr, +0.3 to +0.4 eV for Fe and +0.2 to +0.9 eV for Co (at most 0.3%), and no other element was tested. A distance between such a line and another element's has that error too, and shifts between like compounds should be surer. On the molecules by which we chose the PAW files, r²SCAN's shifts differed on average from those of all-electron PySCF, whose whole core relaxes, by 0.18 eV for Si (7%; 6 molecules; 0.11 eV in the final-state part alone), 0.03 eV for F (3%; 8 molecules; 0.01 eV in the final-state part alone), 0.04 eV for Hf (2%; 3 molecules; 0.25 eV in the final-state part alone) and 0.03 eV for O (2%; 8 molecules; 0.05 eV in the final-state part alone). In tests on a few insulators and semiconductors, a line moved by 0.03 eV on average and 0.16 at most with the holes twice as far apart, at the same coverage (21 holes, in PBEsol); by 0.03 eV on average and 0.10 at most with a thicker slab (9 holes, in PBEsol); by 0.01 eV on average and 0.08 at most with a finer k-mesh (15 holes, in PBEsol); by 0.03 eV on average and 0.13 at most with a cutoff of 600 eV and exact projectors (9 holes, in r²SCAN). Between our thin slabs of one compound, the distance of the substrate's own lines from each other varies by up to about 0.4 eV (0.7 in SrTiO₃). No shift of a surface species from a free molecule was checked against measurements, and such a one also has the error of the face's vacuum level. The lines are for this coverage, and include the field of the species in the other cells. In three PBEsol tests outside metals, a quarter of the coverage moved a line by 0.14 to 0.37 eV, or 14 to 27% of the species' change to the vacuum level. A line also depends on its structure: bonds 0.02 Å shorter moved one molecule's Hf 4f by 0.22 eV.", "substrate": {"about": "Its own lines are of a hole on one atom near the clean slab's middle, which is only 5 Å under its outermost atoms, moved by their initial-state shifts to the mean of that element's atoms there.", "binding_energy_eV": {"Hf 4f7/2": {"r²SCAN": 21.33, "HSE06": 21.31, "PBEsol": 20.97}, "O 1s": {"r²SCAN": 535.2, "HSE06": 535.2, "PBEsol": 535.35}}, "standard_deviation_of_those_atoms'_levels_in_r²SCAN_eV": {"Hf": 0.05, "O": 0.21}, "electronic_permittivity_in_the_slab's_middle_in_r²SCAN": 4.5, "change_of_the_vacuum_level_from_the_clean_face's_in_r²SCAN_eV": 0.48}, "lines": [{"line": "Si 2p3/2", "atom": "Si1", "which_is": "Si in SiF4, bonded to 4 F, and to 2 O of the surface", "atoms_like_it_with_itself": 1, "bond_lengths_ang": {"F": [1.62, 1.66, 1.72, 1.79], "surface O": [1.79, 1.8]}, "height_over_the_clean_face's_outermost_heavy_atom_ang": 0.5, "binding_energy_eV": {"r²SCAN": 108.45, "HSE06": 108.5, "PBEsol": 108.12}, "shifts": [{"from": "free SiF4's Si bonded to 4 F", "eV": {"r²SCAN": -3.43, "HSE06": -3.47, "PBEsol": -3.48}, "initial-state_part_in_r²SCAN_eV": -1.16, "final-state_part_in_r²SCAN_eV": -2.27}], "in_r²SCAN": {"bader_charge_without_and_with_the_hole_e": [3.29, 3.51], "species'_gain_of_bader_electrons_with_the_hole": 0.4, "correction_for_the_hole's_images_already_included_eV": 2.57}}, {"line": "F 1s", "atom": "F2", "which_is": "F in SiF4, bonded to Si, and to Hf of the surface", "atoms_like_it_with_itself": 2, "bond_lengths_ang": {"Si": [1.72], "surface Hf": [2.28]}, "height_over_the_clean_face's_outermost_heavy_atom_ang": 0.3, "binding_energy_eV": {"r²SCAN": 690.75, "HSE06": 690.68, "PBEsol": 690.69}, "shifts": [{"from": "free SiF4's F bonded to Si", "eV": {"r²SCAN": -3.82, "HSE06": -3.87, "PBEsol": -3.84}, "initial-state_part_in_r²SCAN_eV": -1.6, "final-state_part_in_r²SCAN_eV": -2.22}], "in_r²SCAN": {"bader_charge_without_and_with_the_hole_e": [-0.83, -0.04], "species'_gain_of_bader_electrons_with_the_hole": 0.18, "range_of_the_like_atoms'_initial-state_shifts_from_this_one_eV": [0.0, 0.33], "correction_for_the_hole's_images_already_included_eV": 2.52}}, {"line": "F 1s", "atom": "F3", "which_is": "F in SiF4, bonded to Si", "atoms_like_it_with_itself": 2, "bond_lengths_ang": {"Si": [1.62]}, "height_over_the_clean_face's_outermost_heavy_atom_ang": 2.1, "binding_energy_eV": {"r²SCAN": 690.53, "HSE06": 690.47, "PBEsol": 690.52}, "shifts": [{"from": "free SiF4's F bonded to Si", "eV": {"r²SCAN": -4.04, "HSE06": -4.08, "PBEsol": -4.0}, "initial-state_part_in_r²SCAN_eV": -2.63, "final-state_part_in_r²SCAN_eV": -1.41}], "in_r²SCAN": {"bader_charge_without_and_with_the_hole_e": [-0.84, 0.0], "species'_gain_of_bader_electrons_with_the_hole": 0.16, "range_of_the_like_atoms'_initial-state_shifts_from_this_one_eV": [0.0, 0.33], "correction_for_the_hole's_images_already_included_eV": 2.84}}, {"line": "Hf 4f7/2", "atom": "Hf4", "which_is": "surface Hf bonded to 6 O, and to F of the species", "atoms_like_it_with_itself": 2, "bond_lengths_ang": {"O": [2.02, 2.06, 2.16, 2.16, 2.17, 2.25], "species F": [2.16]}, "height_over_the_clean_face's_outermost_heavy_atom_ang": -1.6, "binding_energy_eV": {"r²SCAN": 21.65, "HSE06": 21.66, "PBEsol": 21.28}, "shifts": [{"from": "the substrate's own line", "eV": {"r²SCAN": 0.32, "HSE06": 0.35, "PBEsol": 0.31}, "initial-state_part_in_r²SCAN_eV": 0.12, "final-state_part_in_r²SCAN_eV": 0.2}], "in_r²SCAN": {"bader_charge_without_and_with_the_hole_e": [2.69, 2.85], "correction_for_the_hole's_images_already_included_eV": 2.28}}, {"line": "O 1s", "atom": "O5", "which_is": "surface O bonded to 3 Hf, and to Si of the species", "atoms_like_it_with_itself": 1, "bond_lengths_ang": {"Hf": [2.25, 2.25, 2.31], "species Si": [1.79]}, "height_over_the_clean_face's_outermost_heavy_atom_ang": -1.2, "binding_energy_eV": {"r²SCAN": 535.79, "HSE06": 535.82, "PBEsol": 535.89}, "shifts": [{"from": "the substrate's own line", "eV": {"r²SCAN": 0.58, "HSE06": 0.62, "PBEsol": 0.54}, "initial-state_part_in_r²SCAN_eV": 0.02, "final-state_part_in_r²SCAN_eV": 0.56}], "in_r²SCAN": {"bader_charge_without_and_with_the_hole_e": [-1.46, -0.87], "correction_for_the_hole's_images_already_included_eV": 2.35}}, {"line": "O 1s", "atom": "O6", "which_is": "surface O bonded to H and Hf, and to Si of the species", "atoms_like_it_with_itself": 1, "bond_lengths_ang": {"H": [0.96], "Hf": [2.11], "species Si": [1.8]}, "height_over_the_clean_face's_outermost_heavy_atom_ang": 0.1, "binding_energy_eV": {"r²SCAN": 537.81, "HSE06": 537.8, "PBEsol": 537.77}, "shifts": [{"from": "the substrate's own line", "eV": {"r²SCAN": 2.6, "HSE06": 2.6, "PBEsol": 2.42}, "initial-state_part_in_r²SCAN_eV": 1.0, "final-state_part_in_r²SCAN_eV": 1.6}], "in_r²SCAN": {"bader_charge_without_and_with_the_hole_e": [-1.38, -0.85], "correction_for_the_hole's_images_already_included_eV": 2.52}}], "agreement_of_the_functionals": {"shifts_whose_sign_they_agree_on": 6, "shifts_whose_sign_they_disagree_on": 0, "their_mean_span": "0.08 eV, or 3% of the shifts' mean size"}, "clean_face's_top_atoms'_binding_energies_in_r²SCAN_eV": ["O bonded to H and Hf, 0.0 Å deep: 535.96", "Hf bonded to 7 O, 1.9 Å deep: 21.28", "Hf bonded to 7 O, 2.2 Å deep: 21.59", "O bonded to H and 2 Hf, 0.6 Å deep: 536.22", "O bonded to 3 Hf, 1.3 Å deep: 534.75", "O bonded to 3 Hf, 1.2 Å deep: 535.15", "Hf bonded to 6 O, 1.9 Å deep: 21.52", "O bonded to 4 Hf, 2.8 Å deep: 535.51", "O bonded to 3 Hf, 2.0 Å deep: 534.75", "O bonded to 3 Hf, 1.7 Å deep: 535.11", "O bonded to 3 Hf, 3.2 Å deep: 535.19"], "structure": {"about": "In Å, with z along the outward normal. The atoms with lines are numbered, and the rest of the species and the slab's nearest atoms follow.", "cell_ang": [[11.87, 0.0, 0.0], [-4.945, 11.033, 0.0], [0.0, 0.0, 23.0]], "atoms": ["Si1 0.00 0.00 0.00", "F2 -0.17 -1.69 -0.24", "F3 -0.45 0.05 1.55", "Hf4 1.11 2.10 -2.11", "O5 0.21 0.07 -1.78", "O6 -1.71 0.33 -0.45", "F 0.37 1.75 -0.11", "F 1.60 -0.26 0.37", "H -2.34 0.32 0.27", "H 2.64 0.70 -0.43", "O 2.39 3.66 -2.31", "O 2.06 1.13 -3.66", "Hf -1.94 0.47 -2.55", "O -0.67 2.03 -3.32", "O 2.87 1.24 -1.21", "O -0.01 3.93 -1.75", "Hf 0.57 -2.07 -2.36", "O -0.67 -3.66 -1.78", "O -1.46 -1.50 -3.12", "O -3.86 -0.08 -2.25", "O 2.58 -1.42 -2.28", "O -3.02 2.29 -2.37", "Hf 3.79 0.19 -2.77", "Hf 1.22 5.44 -2.50", "Hf -1.79 3.88 -2.78", "O 0.60 -2.23 -4.38", "O -3.54 -2.60 -1.17"]}, "run_times": ["the ground state of a slab in VASP, in PBEsol and then r²SCAN and then HSE06, with its answer to a field (131 atoms): 3,825 s on 16 vCPUs (AMD EPYC).", "a core hole of a slab in VASP, in PBEsol and then r²SCAN and then HSE06, 6 runs (131 atoms): 1,873 to 5,059 s each on 16 vCPUs (AMD EPYC, Intel Xeon)."]}